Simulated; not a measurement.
{"formula": "LiNbO2", "space_group": "P6_3/mmc", "property": "point defect", "of": {"defect": "N on O's site"}, "method": {"name": "HSE06 supercell at one k-point, with the atoms held where r²SCAN left them after a search in PBEsol, and corrected for its size", "program": "VASP 6.6.1, with our DFT code for the band gap and the permittivities, and pydefect 0.10.1 for the correction", "known_error": "Only two deep acceptors' levels were checked, which were 0.06 and 0.13 eV deeper than measured."}, "notes": ["Charges from +1 to −1 were calculated, in a supercell of 96 atoms whose images lie 10.1 Å apart. There, at one mean-value k-point, away from Γ, VASP relaxed six defect structures with PBEsol, and then, with r²SCAN, the best at each charge that the defect held. A relaxation stops, often at its first step in the second functional, once it is predicted to gain under 4 meV more in the first or 8 meV in the second, and that gain is counted. One that runs out of steps may have up to 50 meV left. The size correction (after Kumagai and Oba) uses a static permittivity of 8.8 to 17.8 by axis.", "Only the nearest neighbours are listed, so longer bonds may be left out.", "In such a compound of Nb, HSE06's gap may be too wide as well as too narrow, and the levels' depths err with it.", "The remaining notes are on the crystal's structure and ground state.", "The gap in r²SCAN is typically 20 to 30% too narrow, by our tests."], "caution": "Some of these results are doubtful; see the notes after them.", "structure": {"cell": {"a": 2.903, "c": 10.436}, "sites": [["Li", "2a", 0, 0, 0], ["Nb", "2c", "1/3", "2/3", 0.25], ["O", "4f", "1/3", "2/3", 0.6232]], "relaxed_in": "r²SCAN", "starting_structure": "a measured one from the Crystallography Open Database"}, "values": {"host_band_gap_eV": 2.4, "stable_charges": [0, -1], "transition_levels": [{"charges": "0/-1", "above_valence_band_eV": null, "below_conduction_band_eV": null}]}, "ground_state": {"method": "r²SCAN", "program": "our DFT code", "energy_above_hull_meV_per_atom": 0, "magnetic_order": "none"}, "notes_on_the_results": {"notes": ["VASP then ran HSE06 on two of the defect's structures and on the perfect cell, with the atoms held. Those are the states that were stable in r²SCAN or might become so, and the hybrid hasn't tested any other charge. The valence-band top is the perfect cell's highest level, moved by r²SCAN's step from its k-point to the true top, and the gap of 2.4 eV is HSE06's by our DFT code.", "A carrier is widely spread in the hybrid. In so small a cell its exchange with itself and the size correction then make its level too deep, so that isn't settled. In our tests such acceptors came out 0.15 to 0.35 eV deeper than measured.", "As the Fermi level rises through the gap, the defect's charge goes from 0 to −1. (0/−1) isn't settled, and came out 0.15 eV above the valence-band top and 2.25 eV below the conduction-band bottom. No positive state was found to be stable in the gap.", "Counting from the valence-band top, the study from r²SCAN's energies, in the same gap, has (0/−1) not settled.", "At a charge of −1, it has 3 Li at 2.06 Å and 3 Nb at 2.10 Å, where O had 3 Li at 2.11 Å and 3 Nb at 2.14 Å. At a charge of 0, with one unpaired electron, it has 3 Li at 2.07 Å and 3 Nb at 2.09 Å, where O had 3 Li at 2.11 Å and 3 Nb at 2.14 Å.", "At a charge of 0, HSE06 leaves a force of 0.7 eV/Å, net of any in the perfect cell, on an atom, so that state might gain up to some tenths of an eV by relaxing. At a charge of 0 a carrier has a wide orbital, which in so small a cell gains up to 0.14 eV too much by exchange with itself, so it may be bound that much less. At a charge of 0 the structure wasn't relaxed in the hybrid, and may spread the hole too far in so polar a crystal, so its level may be deeper."]}, "run_times": {"this_property": ["Our DFT code, r²SCAN single point (8 atoms, 192 k-points): 3 s on 4 vCPUs (Intel Xeon).", "Our DFT code, HSE06 single point with band energies (8 atoms, 192 k-points, bands at 2 k-points): 14 s on 16 vCPUs (AMD EPYC).", "Our DFT code, r²SCAN single point with band energies (8 atoms, 300 k-points, bands at 4 k-points): 3 s on 4 vCPUs (Intel Xeon).", "Our DFT code, r²SCAN DFPT Γ-point phonons, permittivity and Born charges with their ground state (8 atoms, 243 k-points, 400-point k-mesh for the field's response in a reduced basis): 27 s on 16 vCPUs (AMD EPYC).", "pydefect, finite-size charge corrections, 15 runs: 2 to 3 s each on 4 vCPUs (Intel Xeon), summing to 33 s.", "Its runs, timed or not, include those on the perfect crystal, and the semilocal search for the defect's structures."]}}